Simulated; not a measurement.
{"formula": "GdBiOSe2", "space_group": "P4/nmm", "property": "relaxed structure and formation energy", "method": {"name": "r²SCAN+rVV10", "program": "dft", "known_error": "On layered crystals in our tests, it missed measured formation enthalpies by 0.08 eV per atom and volumes by 1.9% on average. Its competing phases and elements may have used any of our builds. Put on one zero, their energies agreed within 0.13 meV per atom in nine of ten, but about one magnetic run in fifty ended in another state."}, "notes": ["A learned potential took the relaxation's first steps, and DFT finished it. No distortion of lower symmetry was looked for, except any that an order of spins or orbitals brings, so the crystal may be unstable against one.", "The values with spin–orbit coupling rest on a further run, with no atom moved and the spins started along c. All the others leave it out. In our tests on four compounds of Pb, formation energies lay 0.12 eV per atom below measured enthalpies on average without the coupling, and 0.03 below with it.", "The hull is built from a list of measured and predicted phases of these elements, in the same method. Most of those were relaxed by a learned potential and then loosely by DFT, which in a few left the potential's cell as it was.", "Without spin–orbit coupling, which lowers free atoms of Tl, Pb, Bi and Po, the cohesive energy is too high.", "A label such as Se1 counts that element's sites, in the structure's order.", "Our list of phases has no other structure of this formula, so none was compared.", "Its two gaps alone don't show whether spin–orbit coupling has inverted the bands.", "Without spin–orbit coupling, the gap in r²SCAN+rVV10 of a compound of Pb, Bi or Po can be far wider than the real one, as it is in PbTe and Bi₂Te₃.", "With spin–orbit coupling a gap in r²SCAN+rVV10 is usually too narrow, unless the bands are inverted, so it needn't be nearer the real one than the gap without.", "r²SCAN+rVV10 can choose the wrong magnetic order, or give one to a crystal that really has none."], "structure": {"origin_choice": 2, "cell": {"a": 4.017, "c": 14.632}, "sites": [["Gd", "2c", 0.25, 0.25, 0.0762], ["Bi", "2c", 0.25, 0.25, 0.6388], ["O", "2a", 0.75, 0.25, 0], ["Se", "2c", 0.25, 0.25, 0.4003], ["Se", "2c", 0.25, 0.25, 0.8192]], "relaxed_in": "r²SCAN+rVV10", "before_relaxation": {"source": "a calculated one from the Open Quantum Materials Database", "space_group": "P4/nmm", "origin_choice": 2, "cell": {"a": 4.03, "c": 14.829}, "sites": [["Gd", "2c", 0.25, 0.25, 0.0749], ["Bi", "2c", 0.25, 0.25, 0.6402], ["O", "2a", 0.75, 0.25, 0], ["Se", "2c", 0.25, 0.25, 0.4033], ["Se", "2c", 0.25, 0.25, 0.82]]}}, "values": {"formation_energy_eV_per_atom": -1.873, "energy_above_hull_meV_per_atom": 40, "cohesive_energy_eV_per_atom": 4.89, "band_gap_eV": 0.86, "gap_is_direct": false, "least_direct_gap_eV": 0.88, "density_g_per_cm3": 7.6, "volume_Å3_per_atom": 23.61, "magnetic_order": "antiferromagnetic", "kind_of_order_is_decided_in_this_method": true, "net_moment_μB_per_formula_unit": 0.0, "formation_energy_with_spin_orbit_eV_per_atom": -1.826, "band_gap_with_spin_orbit_eV": 0.3, "dimensions_of_bonding": 2, "is_polar": false, "nearest_neighbours_Å": {"Gd–O": 2.3, "Bi–Se": 2.64}, "neighbours": {"Gd": "4 O at 2.30 Å and 4 Se at 3.23 Å [1 more Se at 3.76 Å]", "Bi": "6 Se (1 at 2.64, 4 at 2.90 and 1 at 3.49 Å) [BiSe₅ square pyramid]", "O": "4 Gd at 2.30 Å", "Se1": "5 Bi (4 at 2.90 and 1 at 3.49 Å)", "Se2": "1 Bi at 2.64 Å and 4 Gd at 3.23 Å"}, "shortest_distances_of_other_pairs_Å": {"Gd–Gd": 3.61}, "lowest_mixture_of_other_formulas": [{"formula": "Bi2Se3", "space_group": "R-3m", "share_of_atoms": 0.5, "formation_energy_eV_per_atom": -0.439, "structure_is_from": "the Materials Project"}, {"formula": "Gd2O2Se", "space_group": "P-3m1", "share_of_atoms": 0.5, "formation_energy_eV_per_atom": -3.386, "structure_is_from": "the Materials Project"}], "energy_above_that_mixture_meV_per_atom": 40}, "notes_on_the_results": {"notes": ["Through its 4 O and 4 Se, Gd shares faces with 4 Gd, edges with 4 Gd, and corners with 4 Gd and 4 Bi. Through its 6 Se, Bi shares edges with 8 Bi, and corners with 4 Gd and 4 Bi (Bi–Se–Bi 157°).", "The strongest bonds, judged by their lengths, form layers, and the shortest contact between those is Bi–Se at 3.49 Å.", "The formation energy is relative to ferromagnetic hcp Gd, rhombohedral Bi, O₂ molecules and trigonal Se.", "The band gap is indirect, from a point near k = (0.47, 0, 0.5) to a point near k = (0.45, 0, 0). At their nearest, the two edges' k-points lie 0.22 Å⁻¹ apart. The least direct gap lies at a point near k = (0.46, 0, 0). Here k is in the reciprocal axes of the conventional cell."]}, "run_times": {"relaxation_and_ground_state": ["The learned potential PET-OMat, first guess at the structure, which DFT may not use (10 atoms): 13 s on 4 vCPUs (AMD EPYC).", "r²SCAN+rVV10 single point, 8 runs (spin-polarised): from 17 s (10 atoms, 36 k-points, light settings) to 31 s (20 atoms, 32 k-points, light settings) on 4 vCPUs (Intel Xeon), summing to 3.1 min.", "r²SCAN+rVV10 single point, 2 runs (spin-polarised, light settings): 15 s (20 atoms, 32 k-points) and 24 s (40 atoms, 16 k-points) on 16 vCPUs (Intel Xeon).", "r²SCAN+rVV10 relaxation (10 atoms, 36 k-points, spin-polarised, 7 steps): 46 s on 4 vCPUs (Intel Xeon).", "r²SCAN+rVV10 relaxation, 2 runs (10 atoms, 243 k-points, spin-polarised): 23 s (4 steps) and 26 s (3 steps) on 16 vCPUs (Intel Xeon).", "r²SCAN+rVV10 single point with band energies, 5 runs (10 atoms, 243 k-points, spin-polarised): from 12 s (bands at 39 k-points) to 37 s (bands at 80 k-points) on 16 vCPUs, summing to 1.8 min.", "r²SCAN+rVV10 single point with band energies (10 atoms, 50 k-points, bands at 13 k-points, spin-polarised): 37 s on 4 vCPUs (Intel Xeon).", "r²SCAN+rVV10+SOC single point with band energies, 2 runs (10 atoms, 50 k-points): 21 s (bands at 13 k-points) and 35 s (with a search for the band edges over many further k-points) on 16 vCPUs (Intel Xeon).", "Together these used 87 vCPU-minutes."]}}